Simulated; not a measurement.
{"formula": "SrS2", "space_group": "I4/mcm", "property": "band gap under pressure", "method": {"name": "r²SCAN, from cells of slightly less and more volume with the shape and atoms relaxed, at 0 K", "program": "our DFT code", "known_error": "In our tests of r²SCAN on nine mostly stiff crystals without moments, the gap's dE/d ln V was on average 1.0 eV from the measured one and its dE/dP 7 meV per GPa, though a soft crystal's error per GPa can be many times that."}, "notes": ["The remaining notes are on the crystal's structure and ground state.", "The measured crystal that matches it was made under high pressure, and may be only metastable at normal pressure.", "The gap in r²SCAN is typically 20 to 30% too narrow, by our tests."], "caution": "Some of these results are doubtful; see the notes after them.", "structure": {"cell": {"a": 6.128, "c": 7.682}, "sites": [["Sr", "4a", 0, 0, 0.25], ["S", "8h", 0.1219, 0.6219, 0]], "relaxed_in": "r²SCAN", "starting_structure": "a measured one from the Crystallography Open Database"}, "values": {"gap_slope_with_pressure_meV_per_GPa": -5.5, "gap_slope_with_log_volume_eV": 0.29, "least_direct_gap_slope_with_log_volume_eV": 0.81, "hydrostatic_bulk_modulus_GPa": 52.5}, "ground_state": {"method": "r²SCAN", "program": "our DFT code", "energy_above_hull_meV_per_atom": 22, "band_gap_eV": 1.67, "magnetic_order": "none"}, "notes_on_the_results": {"notes": ["With 2% less and more volume (steps of 0.02 in ln V), and the shape and atoms relaxed, the pressure changes by +1.10 and −1.00 GPa, which is a bulk modulus of 52.5 GPa. Each 1% of volume changes a by 0.30% and c by 0.40%.", "The r²SCAN gap changes by −6 meV when squeezed and by +5 meV when stretched, so dE/d ln V is 0.29 eV and dE/dP is −5.5 meV per GPa.", "The least direct gap changes by −17 meV when squeezed and by +15 meV when stretched, so its dE/d ln V is 0.81 eV and its dE/dP is −15.4 meV per GPa.", "A slope of under 1 eV in the volume is within the method's error, so even its sign is unsure.", "The remaining notes are on the crystal's structure and ground state.", "Only estimates put some other structures of this formula higher, so one may still be lower. They rest partly on a stored DFT result in ABINIT's r²SCAN, shifted by a fit to the scale of our DFT code's r²SCAN, and partly on a structure that a learned potential relaxed, and DFT didn't."]}, "run_times": {"this_property": ["Our DFT code, r²SCAN relaxation in a fixed cell, 5 runs (6 atoms, 7×7×7 k-mesh): from 10 s (1 step) to 19 s (3 steps) on 4 vCPUs (AMD EPYC), summing to 76 s.", "Our DFT code, r²SCAN single point with band energies, 3 runs (6 atoms, 75 k-points, bands at 40 k-points): 4 s each on 4 vCPUs (AMD EPYC), summing to 12 s.", "Together these used 5.9 vCPU-minutes."]}}